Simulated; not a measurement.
{"molecule": "RuH4", "what": "How ruthenium tetrahydride ionises, takes up an electron and breaks into ions, in the gas", "formula": "H4Ru", "about": "Each species is calculated as one molecule in vacuum, in its lowest form found. Molecules are chosen to fill series, and some have never been made.", "series": ["The ions of MH4, in the gas", "The ions of RuX4, in the gas", "The ions of RuHₙ, in the gas", "The ions of RuH₄₋ₙFₙ, in the gas", "The ions of RuH₄₋ₙClₙ, in the gas", "Ions by the loss of H from MH4, in the gas", "Ions by the loss of X from RuX4, in the gas", "Ions by the loss of H from RuHₙ, in the gas", "Ions by the loss of H from RuH₄₋ₙFₙ, in the gas", "Ions by the loss of H from RuH₄₋ₙClₙ, in the gas"], "method": {"program": "PySCF 2.15.1, with density fitting. Our own code converges most of its orbitals, by direct minimisation, moves the atoms, and does some of its sums in a faster order.", "structures": "Relaxed in ωB97X-D3(BJ) and def2-TZVP (def2-SVP on C and H past 12 atoms), with core potentials beyond Kr, and with diffuse s and p functions for an anion. Differences of its forces gave the harmonic vibrations. Hirshfeld's charges and spins rest on spherical, spin-restricted Hartree–Fock atoms in their ground configurations, with fractional fillings.", "search": "A neutral's shapes, conformers and spins were searched with the learned potential OrbMol-v2, and then with DFT. Each ion was relaxed in its likely spins, first in def2-SVP, from the neutral's structure, from forms that the potential proposed and, with up to 8 atoms, from stretched and bent ones. It's the lowest form that any start reached, even if its bonds changed. Other isomers weren't searched for, and may lie lower.", "energies": "Differences of single points on those structures, with all electrons and scalar relativity (X2C), in x2c-TZVPPall with diffuse s, p and d functions (on H, x2c-TZVPall with a diffuse s). Each electronic state is the lowest found in ωB97X-D3(BJ), and the other methods start from it. Open shells are unrestricted, and so is a singlet where that was found to lower it. The main method is ωB97M-V, whose VV10 term is added after convergence, and B2GP-PLYP is a double hybrid. Each species has the spin that is lowest in ωB97M-V, unless all three other functionals put another lower. PBE0, and r²SCAN more so, tend to spread a hole or an extra electron too widely, which makes such ions too stable. An anion counts only if it holds its electron, in ωB97M-V and at its own structure, since the energy of one that doesn't depends on the basis.", "CCSD(T)": "On BHandHLYP's determinant of the same state, in x2c-QZVPPall with diffuse s to f functions (on H, x2c-TZVPPall with diffuse s and p). The empty orbitals are cut to the natural ones with fillings over about 10⁻⁴, and MP2 adds the rest. The valence is correlated, with the outer core of groups 1 to 12 and the filled d shell of groups 13 and 14. It isn't extrapolated to a complete basis.", "shared_terms": "Every method's value includes the same spin–orbit shift, from two-component X2C with Boettger's screening, in a split-valence basis, with 30% exact and 70% non-collinear Slater exchange, whose spin part is scaled where a transition metal's spin would otherwise change. In tests that scaling itself lowered a state by up to 0.14 eV (2% of an ionisation energy), and which states had it isn't recorded. The shift can also miss much of a degenerate level's lowering, which matters most in small radicals of heavy metals. Adiabatic values and thresholds are for 0 K, with the same unscaled zero-point energies. Vertical ones have none. An affinity is positive where the anion lies below the neutral."}, "checks_against_measurements": ["On 24 measured vertical ionisation energies of transition metals' compounds (d⁰ and d¹⁰ halides and oxides, metallocenes and two carbonyls), ωB97M-V is off by a mean of 0.22 eV (2.3%), which passes the limit of 5% that was set beforehand, as do its trends. It had no case like this one, so this counts as unchecked.", "On 23 measured adiabatic ionisation energies of transition metals' compounds (small oxides, carbonyls, Cp compounds and three monofluorides), ωB97M-V is off by a mean of 0.22 eV (2.9%), which passes the limit of 5% that was set beforehand, as do its trends. It had no case like this one, so this counts as unchecked.", "On 36 measured adiabatic electron affinities of transition metals' compounds (mostly oxides and carbonyls, with only two halides), ωB97M-V is off by a mean of 0.20 eV (9.8%), which passes the limit of 12% that was set beforehand, as do its trends. It had no case like this one, so this counts as unchecked.", "On 14 measured vertical detachment energies (two thirds of them of metal halides' closed-shell anions), ωB97M-V is off by a mean of 0.13 eV (2.7%), but that is too few to judge. It gave no value for 1 more. Its mean signed error is -2.0%, and its largest is 0.22 eV. Its differences between related molecules are 17% off, and 5 of the 5 that are clearly not zero have the right sign. The other methods' mean errors are PBE0-D3(BJ) 11.1% on 14, r²SCAN-D4 15.0% on 14, B2GP-PLYP-D3(BJ) 5.4% on 14, CCSD(T) 1.2% on 14.", "On 16 measured thresholds of dissociative ionisation (of halomethanes, three hydrides and three carbonyls), ωB97M-V is off by a mean of 0.25 eV (2.1%), which passes the limit of 3% that was set beforehand, as do its trends. It had no case like this one, so this counts as unchecked.", "Vertical affinities and the other thresholds have no check of their own."], "check_of_the_search": "120 of these molecules, of up to 25 atoms, were drawn at random and calculated again from other starts, with twice the search. Of 63 main-group ones, 59 kept their ionisation energies and adiabatic affinity within 0.05 eV (about 0.5% of an ionisation energy), and in 1 a value changed by over 0.2 eV or only one search found the ion. Of 57 with a transition metal, 54 kept their ionisation energies and adiabatic affinity within 0.05 eV (about 0.5% of an ionisation energy), and in none a value changed by over 0.2 eV or only one search found the ion.", "check_in_a_second_code": "Psi4 1.11 repeated ωB97M-V's single points for 56 small molecules drawn at random, from its own first guess and with no search for the electronic state. Of 99 adiabatic ionisation energies and affinities, 88 agree within 0.02 eV (about 0.2% of an ionisation energy, or 1% of an affinity), and 9 differ by over 0.1 eV. In 8 of those Psi4's total energies are the higher, as they would be if it stopped in a higher state. The median difference is 0.3 meV. ", "doubts": ["Some of these results are doubtful; see the notes after them."], "ionisation": {"vertical_ionisation_energy": {"eV": {"ωB97M-V": 8.74, "PBE0-D3(BJ)": 8.69, "r²SCAN-D4": 8.71, "B2GP-PLYP-D3(BJ)": 8.8, "CCSD(T)": 8.81}, "agreement": "They agree on its sign, and span 0.12 eV (1% of ωB97M-V's).", "of_which_eV": {"spin–orbit": -0.03}}, "adiabatic_ionisation_energy": {"the_ion_is": "rearranged", "eV": {"ωB97M-V": 7.77, "PBE0-D3(BJ)": 7.88, "r²SCAN-D4": 8.16, "B2GP-PLYP-D3(BJ)": 8.02, "CCSD(T)": 8.1}, "agreement": "They agree on its sign, and span 0.39 eV (5% of ωB97M-V's).", "of_which_eV": {"zero-point": 0.03, "spin–orbit": -0.01}}, "the_ion's_relaxation_from_the_neutral's_structure_in_ωB97M-V_eV": -1.03, "the_orbital_that_is_emptied_in_ωB97M-V": {"percent_on": {"Ru 4d": 100}, "rms_radius_Å": 1.0, "without_that_electron_it_is_a": "doublet"}, "notes": ["RuH4⁺ has 2 new H–H contacts at a bonding distance (0.90 Å).", "A spectrum is unlikely to show the adiabatic value, since that form is so unlike the neutral, and a barrier may lie between them."]}, "attachment": {"vertical_electron_affinity": {"eV": {"ωB97M-V": 0.19, "PBE0-D3(BJ)": 0.32, "r²SCAN-D4": 0.37, "B2GP-PLYP-D3(BJ)": 0.26, "CCSD(T)": 0.32}, "agreement": "They agree on its sign, and span 0.18 eV (95% of ωB97M-V's).", "of_which_eV": {"spin–orbit": 0.02}}, "adiabatic_electron_affinity": {"eV": {"ωB97M-V": 0.87, "PBE0-D3(BJ)": 0.81, "r²SCAN-D4": 0.88, "B2GP-PLYP-D3(BJ)": 0.66, "CCSD(T)": 0.76}, "agreement": "They agree on its sign, and span 0.22 eV (25% of ωB97M-V's).", "of_which_eV": {"zero-point": 0.19, "spin–orbit": 0.01}}, "anion's_vertical_detachment_energy": {"eV": {"ωB97M-V": 2.05, "PBE0-D3(BJ)": 1.98, "r²SCAN-D4": 1.94, "B2GP-PLYP-D3(BJ)": 2.04, "CCSD(T)": 2.01}, "agreement": "They agree on its sign, and span 0.11 eV (5% of ωB97M-V's).", "of_which_eV": {"spin–orbit": -0.02}}, "the_ion's_relaxation_from_the_neutral's_structure_in_ωB97M-V_eV": -0.49, "the_extra_electron's_orbital_in_the_relaxed_anion_in_ωB97M-V": {"percent_on": {"Ru 4d": 65, "H 1s": 26, "Ru 5s": 4, "beyond the free atoms' filled and partly filled shells": 5}, "rms_radius_Å": 1.6, "note": "One of the two states is a broken-symmetry singlet, which can make this orbital too local.", "without_that_electron_it_is_a": "singlet"}}, "breaking": {"a_threshold_is": "The least energy that an electron has to bring, for two parts at rest in their lowest forms. An ion can appear later than that, since no barrier or rate of breaking is calculated, and attachment happens only at the molecule's resonances, which aren't calculated either. A negative threshold means that the step gives out energy. To break a bond into neutrals or an ion pair, an electron usually has to excite the molecule first, which can take several eV more than the energy given. Only the breaks that are listed were calculated, and another, such as one within a ligand or the loss of H2 or HX, may need less.", "breaks": [{"parts": [{"species": "RuH3", "name": "ruthenium trihydride", "spins": {"RuH3": "doublet", "RuH3⁺": "triplet", "RuH3⁻": "singlet"}, "in_ωB97M-V_eV": {"adiabatic ionisation energy, to RuH3⁺ (rearranged)": 7.67, "adiabatic electron affinity": 1.04}, "notes": ["RuH3⁺ has 1 new H–H contact at a bonding distance (0.88 Å).", "In the search's def2-SVP, the lowest form with the neutral's bonds is a triplet 0.5 eV higher, which may not be a minimum."]}, {"species": "H", "name": "hydrogen atom", "spins": {"H": "doublet", "H⁺": "singlet", "H⁻": "singlet"}, "in_ωB97M-V_eV": {"adiabatic ionisation energy": 13.45, "adiabatic electron affinity": 0.76}}], "thresholds": [{"bond dissociation energy at 0 K": "RuH4 → RuH3 + H", "eV": {"ωB97M-V": 2.86, "PBE0-D3(BJ)": 2.78, "r²SCAN-D4": 2.87, "B2GP-PLYP-D3(BJ)": 2.94, "CCSD(T)": 2.99}, "agreement": "They agree on its sign, and span 0.21 eV (7% of ωB97M-V's).", "of_which_eV": {"zero-point": -0.26, "spin–orbit": -0.02}}, {"dissociative ionisation": "e⁻ + RuH4 → RuH3⁺ (rearranged) + H + 2 e⁻", "eV": {"ωB97M-V": 10.52, "PBE0-D3(BJ)": 10.52, "r²SCAN-D4": 10.86, "B2GP-PLYP-D3(BJ)": 10.67, "CCSD(T)": 10.78}, "agreement": "They agree on its sign, and span 0.34 eV (3% of ωB97M-V's).", "of_which_eV": {"zero-point": -0.23, "spin–orbit": -0.02}, "dissociation_energy_of_RuH4⁺_into_these_in_ωB97M-V_eV": 2.76}, {"dissociative ionisation": "e⁻ + RuH4 → RuH3 + H⁺ + 2 e⁻", "eV": {"ωB97M-V": 16.31, "PBE0-D3(BJ)": 16.42, "r²SCAN-D4": 16.48, "B2GP-PLYP-D3(BJ)": 16.52, "CCSD(T)": 16.59}, "agreement": "They agree on its sign, and span 0.28 eV (2% of ωB97M-V's).", "of_which_eV": {"zero-point": -0.26, "spin–orbit": -0.02}, "dissociation_energy_of_RuH4⁺_into_these_in_ωB97M-V_eV": 8.54}, {"dissociative attachment": "e⁻ + RuH4 → RuH3⁻ + H", "eV": {"ωB97M-V": 1.82, "PBE0-D3(BJ)": 1.85, "r²SCAN-D4": 1.88, "B2GP-PLYP-D3(BJ)": 1.94, "CCSD(T)": 1.89}, "agreement": "They agree on its sign, and span 0.12 eV (7% of ωB97M-V's).", "of_which_eV": {"zero-point": -0.34, "spin–orbit": -0.02}, "dissociation_energy_of_RuH4⁻_into_these_in_ωB97M-V_eV": 2.69}, {"dissociative attachment": "e⁻ + RuH4 → RuH3 + H⁻", "eV": {"ωB97M-V": 2.09, "PBE0-D3(BJ)": 2.2, "r²SCAN-D4": 2.2, "B2GP-PLYP-D3(BJ)": 2.43, "CCSD(T)": 2.26}, "agreement": "They agree on its sign, and span 0.34 eV (16% of ωB97M-V's).", "of_which_eV": {"zero-point": -0.26, "spin–orbit": -0.02}, "dissociation_energy_of_RuH4⁻_into_these_in_ωB97M-V_eV": 2.96}, {"ion pair": "e⁻ + RuH4 → RuH3⁺ (rearranged) + H⁻ + e⁻", "eV": {"ωB97M-V": 9.76, "PBE0-D3(BJ)": 9.94, "r²SCAN-D4": 10.18, "B2GP-PLYP-D3(BJ)": 10.17, "CCSD(T)": 10.06}, "agreement": "They agree on its sign, and span 0.42 eV (4% of ωB97M-V's).", "of_which_eV": {"zero-point": -0.23, "spin–orbit": -0.02}}]}], "notes": ["In ωB97M-V the lowest dissociative ionisation here is e⁻ + RuH4 → RuH3⁺ (rearranged) + H + 2 e⁻, at 10.52 eV. It's the lowest in the other methods too.", "Of the thresholds given, the lowest whose ion keeps its own bonds is e⁻ + RuH4 → RuH3 + H⁺ + 2 e⁻, at 16.31 eV.", "In ωB97M-V the lowest dissociative attachment here is e⁻ + RuH4 → RuH3⁻ + H, at 1.82 eV. It's the lowest in the other methods too."]}, "structures": [{"species": "RuH4", "spin": "singlet", "spins_relaxed": ["singlet", "triplet", "quintet"], "starts_relaxed": {"by the learned potential": 30, "by DFT": 18}, "in_ωB97X-D3(BJ)": {"parts": [{"part": "Ru", "count": 1, "Hirshfeld_charge_e": 0.28}, {"part": "H", "count": 1, "distances_Å": {"Ru–H": 1.509}, "Hirshfeld_charge_e": -0.02}, {"part": "H", "count": 3, "distances_Å": {"Ru–H": 1.548}, "Hirshfeld_charge_e": -0.09}], "angles_degrees": {"H–Ru–H": [64, 103]}, "zero_point_energy_eV": 0.793, "harmonic_wavenumbers_cm⁻¹": "566 567 798 880 880 2217 2217 2254 2420", "atoms_Å": "Ru 0.000 0.000 0.000; H -0.359 1.021 1.051; H -1.420 -0.130 0.601; H 0.042 1.477 -0.461; H 0.903 0.009 1.257"}}, {"species": "RuH4⁺", "spin": "doublet", "⟨S²⟩_in_ωB97M-V": 0.75, "spins_relaxed": ["doublet", "quartet"], "electronic_energies_of_other_low_spins_over_this_one_eV": {"quartet": {"ωB97M-V": 0.16, "PBE0-D3(BJ)": 0.14, "r²SCAN-D4": 0.25, "B2GP-PLYP-D3(BJ)": 0.04}}, "starts_relaxed": {"by the learned potential": 36, "by DFT": 15}, "in_ωB97X-D3(BJ)": {"parts": [{"part": "Ru", "count": 1, "Hirshfeld_charge_e": 0.73, "Hirshfeld_spin": 0.98}, {"part": "H", "count": 4, "distances_Å": {"Ru–H": 1.645}, "Hirshfeld_charge_e": 0.07, "Hirshfeld_spin": 0.01}], "angles_degrees": {"H–Ru–H": [32, 83, 92]}, "zero_point_energy_eV": 0.822, "harmonic_wavenumbers_cm⁻¹": "385 548 812 1082 1115 2013 2028 2619 2657", "atoms_Å": "Ru 0.000 0.000 0.000; H -1.238 0.759 0.772; H -1.046 0.031 1.269; H 0.886 1.229 0.640; H 1.077 0.501 1.138"}}, {"species": "RuH4⁻", "spin": "doublet", "⟨S²⟩_in_ωB97M-V": 0.76, "spins_relaxed": ["doublet", "quartet", "sextet"], "starts_relaxed": {"by the learned potential": 27, "by DFT": 16}, "in_ωB97X-D3(BJ)": {"parts": [{"part": "Ru", "count": 1, "Hirshfeld_charge_e": -0.14, "Hirshfeld_spin": 0.9}, {"part": "H", "count": 1, "distances_Å": {"Ru–H": 1.573}, "Hirshfeld_charge_e": -0.17, "Hirshfeld_spin": 0.01}, {"part": "H", "count": 2, "distances_Å": {"Ru–H": 1.622}, "Hirshfeld_charge_e": -0.2, "Hirshfeld_spin": 0.02}, {"part": "H", "count": 1, "distances_Å": {"Ru–H": 1.732}, "Hirshfeld_charge_e": -0.28, "Hirshfeld_spin": 0.05}], "angles_degrees": {"H–Ru–H": [82, 92, 105, 134, 135]}, "zero_point_energy_eV": 0.6, "harmonic_wavenumbers_cm⁻¹": "166 339 524 629 697 1510 1816 1945 2062", "atoms_Å": "Ru 0.000 0.000 0.000; H -0.341 1.042 1.129; H -1.436 -0.596 -0.460; H -0.151 0.829 -1.384; H 1.345 -0.615 0.902"}}], "notes_on_the_results": {"doubts": ["The triplet of RuH3⁻ lies too close to its singlet to be sure of its spin.", "In ωB97M-V, RuH4 at the anion's structure is a mixture of spins (⟨S²⟩ is 0.25, against 0.00 for a pure singlet), and no energy is corrected for that."]}, "run_times": ["search over shapes, conformers and spins, with the learned potential OrbMol-v2, 2 runs (4 to 5 atoms): 14 to 21 s each on 4 vCPUs (AMD EPYC).", "ωB97X-D3(BJ) relaxations of a neutral species, with its vibrations, and its single points in four functionals and with spin–orbit coupling, and its ions at that structure, its Hartree–Fock orbitals and its dipole in small fields, in PySCF, 3 runs (1 to 5 atoms): 6 to 299 s each on 4 vCPUs (AMD EPYC).", "CCSD(T) in a quadruple-zeta basis, in PySCF, 9 runs (1 to 5 atoms): 4 to 174 s each on 4 vCPUs (AMD EPYC).", "search over the ions' shapes, conformers and spins, with the learned potential OrbMol-v2, 2 runs (4 to 5 atoms): 29 to 43 s each on 4 vCPUs (Intel Xeon).", "ωB97X-D3(BJ) relaxations of a cation, with its vibrations, and its single points in four functionals and with spin–orbit coupling, in PySCF, 3 runs (1 to 5 atoms): 4 to 274 s each on 4 vCPUs (AMD EPYC, Intel Xeon).", "ωB97X-D3(BJ) relaxations of an anion, with its vibrations, and its single points in four functionals and with spin–orbit coupling, in PySCF, 3 runs (1 to 5 atoms): 4 to 424 s each on 4 vCPUs (AMD EPYC, Intel Xeon).", "a repeat of two charges' ωB97M-V single points, for the orbital between them, in PySCF (5 atoms): 55 s on 4 vCPUs (Intel Xeon)."]}